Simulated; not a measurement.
{"material": "monolayer WS₂ on IrO₂(110)", "family": "contacts to monolayer semiconductors", "design": {"channel": "WS2", "contact": "IrO2", "face": null}, "system": "monolayer WS₂ on IrO₂(110)", "channel": "WS₂", "contact": "IrO₂", "contact_structure": "rutile", "contact_face": "(110)", "method": "One unstrained sheet on a slab of the contact, relaxed in r²SCAN+rVV10 by our DFT code, with 0.1 eV of Gaussian smearing, from a structure that the learned potential PET-MAD had chosen and relaxed. The free sheet's HSE06 band edges, with spin–orbit shifts from r²SCAN in VASP, are placed by the electrostatic potential at the sheet's innermost atoms. The values are the cells' weighted mean.", "check_against_measurements": {"summary": "Against published spectra of 18 monolayers on clean conductors (such as those of Bruix et al.), hole barriers were 0.20 eV off (root mean square, and 0.64 at worst), and the change from one channel to another 0.13 eV off, while three monolayer transistors' electron barriers (Xing et al. and Liu et al.) were 0.16 to 0.63 eV under the calculated ones. The change from one contact to another is much less sure: in those spectra it was 0.23 eV off, no better than predicting no change (0.20), and in devices, mostly of thicker flakes that were calculated as one sheet, it was 0.34 eV off against 0.42, a gain that rests on one laboratory's series, with only 5 of 14 large calculated changes measured at half their size or more. One more measured contact gave no result, as its relaxation didn't settle. A later comparison, with one spectrum each of MoSSe, WSSe, PtTe₂, phosphorene, arsenene and PbI₂ (such as that of Sakano et al.), was worse: their hole barriers were 0.38 eV off (0.73 for phosphorene), and a change of channel 0.41 eV, against 0.73 for predicting none. Beyond those, only the dichalcogenides of Mo and W, PtSe₂, InSe and GaSe were compared. The other properties, the metallic compounds and most of the other contacts weren't.", "properties": {"electron barrier": {"bar": "missed, with an error of 0.23 eV in a change of contact in spectra, against 0.20 for predicting no change, though it met the bar in devices and, over all the spectra, for a change of channel", "least_change_taken_as_resolved": "0.45 eV"}, "hole barrier": {"bar": "missed, with an error of 0.23 eV in a change of contact in spectra, against 0.20 for predicting no change, though it met the bar in devices and, over all the spectra, for a change of channel", "least_change_taken_as_resolved": "0.45 eV"}}, "failed": {"a barrier's change between two contacts, against spectra": "an error in a change of 0.23 eV, against a bar of 0.40 and 0.20 for predicting no change, though it beat that against devices"}}, "limits": "This is an ideal, clean and static contact to an undoped sheet, unlike a metal that is evaporated straight onto one. The free sheet's edges are moved rigidly, which leaves out the contact's screening of the gap and the mixing of their states. Barriers read from transistors can be far lower. Only pure Fe, Co and Ni have spin, and no charge density wave is looked for. The sheet can shift one thin slab's work function by up to about 0.3 eV.", "definitions": "The electron barrier is the sheet's conduction edge less the Fermi level, and the hole barrier the Fermi level less its valence edge. The spacing is between the two facing planes of atoms. The work of separation parts the two without letting either relax.", "free_sheet": {"structure": "2H", "lattice_A": [3.17, 3.17], "ionisation_energy_eV": 5.89, "electron_affinity_eV": 3.823}, "values": {"electron_barrier_eV": 1.519, "hole_barrier_eV": 0.548, "work_function_of_slab_underside_eV": 6.014, "vacuum_level_change_on_adding_sheet_eV": -0.663, "rigid_work_of_separation_J_per_m2": 0.577, "spacing_between_outer_planes_A": 2.148}, "cells": [{"contact_thickness": "9 planes", "contact_strains": [0.0243, -0.0437], "area_A2": 78.3, "weight": 0.5, "values": {"electron_barrier_eV": 1.518, "hole_barrier_eV": 0.548, "work_function_of_slab_underside_eV": 6.021, "vacuum_level_change_on_adding_sheet_eV": -0.671, "rigid_work_of_separation_J_per_m2": 0.573, "spacing_between_outer_planes_A": 2.149}, "largest_force_eV_per_A": 0.014, "structure_from_learned_potential": {"cell_A": [[3.17, 0.0, 0.0], [-1.585, 24.704, 0.0], [0.0, 0.0, 28.197]], "symbols": ["W", "S", "S", "W", "S", "S", "W", "S", "S", "W", "S", "S", "W", "S", "S", "W", "S", "S", "W", "S", "S", "W", "S", "S", "W", "S", "S", "O", "O", "O", "O", "O", "O", "O", "O", "O", "O", "O", "O", "Ir", "Ir", "Ir", "Ir", "Ir", "Ir", "Ir", "Ir", "O", "O", "O", "O", "O", "O", "O", "O", "O", "O", "O", "O", "O", "O", "O", "O", "Ir", "Ir", "Ir", "Ir", "Ir", "Ir", "Ir", "Ir", "O", "O", "O", "O", "O", "O", "O", "O", "O", "O", "O", "O", "O", "O", "O", "O", "Ir", "Ir", "Ir", "Ir", "Ir", "Ir", "Ir", "Ir", "O", "O", "O", "O"], "positions_A": [[2.252, 13.68, 19.348], [2.22, 15.492, 20.904], [2.219, 15.514, 17.752], [3.795, 16.411, 19.348], [3.77, 18.187, 20.996], [3.761, 18.309, 17.915], [2.177, 19.17, 19.48], [2.177, 20.945, 21.096], [2.17, 21.04, 17.953], [3.76, 21.902, 19.558], [3.774, 23.701, 21.174], [3.765, 23.764, 18.064], [2.194, 24.643, 19.631], [2.225, 26.475, 21.197], [2.228, 26.47, 18.076], [3.818, 27.39, 19.63], [3.845, 29.265, 21.139], [3.847, 29.171, 18.018], [2.268, 30.126, 19.546], [2.288, 32.015, 21.042], [2.302, 31.912, 17.946], [3.879, 32.882, 19.45], [3.868, 34.76, 20.93], [3.878, 34.648, 17.792], [2.281, 35.615, 19.339], [2.259, 37.458, 20.903], [2.266, 37.461, 17.828], [-1.167, 18.491, 15.663], [-0.805, 12.315, 15.661], [-0.416, 6.165, 15.68], [0.014, -0.001, 15.677], [0.572, 16.594, 14.566], [0.944, 10.431, 14.537], [1.358, 4.254, 14.573], [0.192, 22.772, 14.598], [0.245, 20.426, 14.571], [0.621, 14.26, 14.604], [0.995, 8.095, 14.614], [1.412, 1.912, 14.578], [-0.986, 15.428, 14.535], [-0.618, 9.267, 14.513], [-0.2, 3.083, 14.486], [-1.362, 21.598, 14.506], [0.409, 18.509, 14.505], [0.786, 12.344, 14.502], [1.179, 6.177, 14.522], [1.594, -0.01, 14.523], [-1.189, 18.528, 13.268], [-0.792, 12.352, 13.268], [-0.396, 6.176, 13.268], [0.0, 0.0, 13.268], [-1.387, 21.616, 12.555], [-0.99, 15.44, 12.555], [-0.594, 9.264, 12.555], [-0.198, 3.088, 12.555], [0.32, 19.709, 11.324], [0.717, 13.533, 11.324], [1.113, 7.357, 11.324], [1.509, 1.181, 11.324], [0.076, 23.523, 11.324], [0.472, 17.347, 11.324], [0.868, 11.171, 11.324], [1.264, 4.995, 11.324], [-1.189, 18.528, 11.328], [-0.792, 12.352, 11.328], [-0.396, 6.176, 11.328], [0.0, 0.0, 11.328], [0.198, 21.616, 11.328], [0.594, 15.44, 11.328], [0.99, 9.264, 11.328], [1.387, 3.088, 11.328], [-1.387, 21.616, 10.097], [-0.99, 15.44, 10.097], [-0.594, 9.264, 10.097], [-0.198, 3.088, 10.097], [0.0, 0.0, 9.391], [-1.189, 18.528, 9.391], [-0.792, 12.352, 9.391], [-0.396, 6.176, 9.391], [0.122, 22.797, 8.061], [0.518, 16.621, 8.061], [0.915, 10.445, 8.061], [1.311, 4.269, 8.061], [1.462, 1.907, 8.061], [0.274, 20.435, 8.061], [0.67, 14.259, 8.061], [1.066, 8.083, 8.061], [-1.387, 21.616, 8.152], [-0.99, 15.44, 8.152], [-0.594, 9.264, 8.152], [-0.198, 3.088, 8.152], [1.585, 0.0, 8.152], [0.396, 18.528, 8.152], [0.792, 12.352, 8.152], [1.189, 6.176, 8.152], [0.0, 0.0, 7.0], [-1.189, 18.528, 7.0], [-0.792, 12.352, 7.0], [-0.396, 6.176, 7.0]]}, "structure_after_dft": {"cell_A": [[3.17, 0.0, 0.0], [-1.585, 24.704, 0.0], [0.0, 0.0, 28.197]], "symbols": ["W", "S", "S", "W", "S", "S", "W", "S", "S", "W", "S", "S", "W", "S", "S", "W", "S", "S", "W", "S", "S", "W", "S", "S", "W", "S", "S", "O", "O", "O", "O", "O", "O", "O", "O", "O", "O", "O", "O", "Ir", "Ir", "Ir", "Ir", "Ir", "Ir", "Ir", "Ir", "O", "O", "O", "O", "O", "O", "O", "O", "O", "O", "O", "O", "O", "O", "O", "O", "Ir", "Ir", "Ir", "Ir", "Ir", "Ir", "Ir", "Ir", "O", "O", "O", "O", "O", "O", "O", "O", "O", "O", "O", "O", "O", "O", "O", "O", "Ir", "Ir", "Ir", "Ir", "Ir", "Ir", "Ir", "Ir", "O", "O", "O", "O"], "positions_A": [[2.251, 13.667, 19.247], [2.206, 15.491, 20.786], [2.206, 15.504, 17.622], [3.78, 16.416, 19.236], [3.749, 18.164, 20.916], [3.738, 18.324, 17.83], [2.155, 19.156, 19.402], [2.151, 20.939, 21.014], [2.143, 21.038, 17.867], [3.734, 21.898, 19.48], [3.746, 23.689, 21.099], [3.736, 23.749, 17.984], [2.165, 24.635, 19.55], [2.202, 26.47, 21.117], [2.202, 26.465, 17.987], [3.797, 27.378, 19.547], [3.834, 29.258, 21.046], [3.836, 29.144, 17.921], [2.258, 30.122, 19.448], [2.288, 32.006, 20.955], [2.301, 31.908, 17.849], [3.878, 32.867, 19.356], [3.869, 34.761, 20.813], [3.88, 34.616, 17.667], [2.282, 35.615, 19.218], [2.258, 37.444, 20.804], [2.264, 37.47, 17.725], [-1.166, 18.529, 15.67], [-0.806, 12.307, 15.664], [-0.422, 6.166, 15.691], [0.017, 0.023, 15.692], [0.573, 16.614, 14.581], [0.939, 10.442, 14.537], [1.359, 4.265, 14.57], [0.198, 22.788, 14.606], [0.248, 20.434, 14.56], [0.621, 14.256, 14.595], [0.988, 8.094, 14.605], [1.412, 1.917, 14.574], [-0.987, 15.437, 14.567], [-0.627, 9.274, 14.543], [-0.199, 3.091, 14.519], [-1.357, 21.608, 14.536], [0.407, 18.524, 14.513], [0.785, 12.345, 14.508], [1.176, 6.178, 14.53], [1.593, 0.002, 14.532], [-1.189, 18.528, 13.308], [-0.792, 12.352, 13.308], [-0.396, 6.176, 13.308], [0.0, 0.0, 13.308], [-1.387, 21.616, 12.601], [-0.99, 15.44, 12.601], [-0.594, 9.264, 12.601], [-0.198, 3.088, 12.601], [0.32, 19.709, 11.36], [0.717, 13.533, 11.36], [1.113, 7.357, 11.36], [1.509, 1.181, 11.36], [0.076, 23.523, 11.36], [0.472, 17.347, 11.36], [0.868, 11.171, 11.36], [1.264, 4.995, 11.36], [-1.189, 18.528, 11.362], [-0.792, 12.352, 11.362], [-0.396, 6.176, 11.362], [0.0, 0.0, 11.362], [0.198, 21.616, 11.362], [0.594, 15.44, 11.362], [0.99, 9.264, 11.362], [1.387, 3.088, 11.362], [-1.387, 21.616, 10.128], [-0.99, 15.44, 10.128], [-0.594, 9.264, 10.128], [-0.198, 3.088, 10.128], [0.0, 0.0, 9.412], [-1.189, 18.528, 9.412], [-0.792, 12.352, 9.412], [-0.396, 6.176, 9.412], [0.122, 22.797, 8.129], [0.518, 16.621, 8.129], [0.915, 10.445, 8.129], [1.311, 4.269, 8.129], [1.462, 1.907, 8.129], [0.274, 20.435, 8.129], [0.67, 14.259, 8.129], [1.066, 8.083, 8.129], [-1.387, 21.616, 8.196], [-0.99, 15.44, 8.196], [-0.594, 9.264, 8.196], [-0.198, 3.088, 8.196], [1.585, 0.0, 8.196], [0.396, 18.528, 8.196], [0.792, 12.352, 8.196], [1.189, 6.176, 8.196], [0.0, 0.0, 7.025], [-1.189, 18.528, 7.025], [-0.792, 12.352, 7.025], [-0.396, 6.176, 7.025]]}}, {"contact_thickness": "12 planes", "contact_strains": [0.0243, -0.0437], "area_A2": 78.3, "weight": 0.5, "values": {"electron_barrier_eV": 1.519, "hole_barrier_eV": 0.547, "work_function_of_slab_underside_eV": 6.007, "vacuum_level_change_on_adding_sheet_eV": -0.655, "rigid_work_of_separation_J_per_m2": 0.58, "spacing_between_outer_planes_A": 2.147}, "largest_force_eV_per_A": 0.016, "structure_from_learned_potential": {"cell_A": [[3.17, 0.0, 0.0], [-1.585, 24.704, 0.0], [0.0, 0.0, 31.382]], "symbols": ["W", "S", "S", "W", "S", "S", "W", "S", "S", "W", "S", "S", "W", "S", "S", "W", "S", "S", "W", "S", "S", "W", "S", "S", "W", "S", "S", "O", "O", "O", "O", "O", "O", "O", "O", "O", "O", "O", "O", "Ir", "Ir", "Ir", "Ir", "Ir", "Ir", "Ir", "Ir", "O", "O", "O", "O", "O", "O", "O", "O", "O", "O", "O", "O", "O", "O", "O", "O", "Ir", "Ir", "Ir", "Ir", "Ir", "Ir", "Ir", "Ir", "O", "O", "O", "O", "O", "O", "O", "O", "O", "O", "O", "O", "O", "O", "O", "O", "Ir", "Ir", "Ir", "Ir", "Ir", "Ir", "Ir", "Ir", "O", "O", "O", "O", "O", "O", "O", "O", "Ir", "Ir", "Ir", "Ir", "Ir", "Ir", "Ir", "Ir", "O", "O", "O", "O", "O", "O", "O", "O", "O", "O", "O", "O"], "positions_A": [[2.144, 24.722, 22.809], [2.172, 26.548, 24.382], [2.173, 26.557, 21.259], [3.764, 27.47, 22.819], [3.791, 29.338, 24.339], [3.791, 29.26, 21.22], [2.215, 30.206, 22.751], [2.238, 32.092, 24.252], [2.251, 31.997, 21.153], [3.83, 32.962, 22.663], [3.824, 34.842, 24.143], [3.833, 34.728, 21.009], [2.239, 35.697, 22.55], [2.222, 37.547, 24.104], [2.23, 37.533, 21.025], [3.802, 38.463, 22.542], [3.77, 40.283, 24.09], [3.771, 40.288, 20.938], [2.176, 41.194, 22.53], [2.15, 42.975, 24.17], [2.143, 43.088, 21.091], [3.726, 43.954, 22.652], [3.722, 45.73, 24.264], [3.715, 45.821, 21.119], [2.133, 46.686, 22.726], [2.141, 48.479, 24.348], [2.132, 48.553, 21.24], [-1.169, 18.488, 18.847], [-0.807, 12.316, 18.848], [-0.413, 6.166, 18.865], [0.017, -0.003, 18.86], [0.57, 16.594, 17.739], [0.944, 10.43, 17.714], [1.361, 4.252, 17.755], [0.193, 22.771, 17.773], [0.245, 20.426, 17.75], [0.619, 14.26, 17.783], [0.995, 8.094, 17.787], [1.415, 1.91, 17.751], [-0.989, 15.429, 17.704], [-0.618, 9.265, 17.679], [-0.196, 3.08, 17.659], [-1.362, 21.597, 17.681], [0.408, 18.509, 17.688], [0.785, 12.344, 17.687], [1.18, 6.175, 17.707], [1.595, -0.012, 17.704], [-1.189, 18.528, 16.455], [-0.792, 12.352, 16.455], [-0.396, 6.176, 16.455], [0.0, 0.0, 16.455], [-1.387, 21.616, 15.726], [-0.99, 15.44, 15.726], [-0.594, 9.264, 15.726], [-0.198, 3.088, 15.726], [0.32, 19.709, 14.514], [0.717, 13.533, 14.514], [1.113, 7.357, 14.514], [1.509, 1.181, 14.514], [0.076, 23.523, 14.514], [0.472, 17.347, 14.514], [0.868, 11.171, 14.514], [1.264, 4.995, 14.514], [-1.189, 18.528, 14.516], [-0.792, 12.352, 14.516], [-0.396, 6.176, 14.516], [0.0, 0.0, 14.516], [0.198, 21.616, 14.516], [0.594, 15.44, 14.516], [0.99, 9.264, 14.516], [1.387, 3.088, 14.516], [-1.387, 21.616, 13.279], [-0.99, 15.44, 13.279], [-0.594, 9.264, 13.279], [-0.198, 3.088, 13.279], [0.0, 0.0, 12.556], [-1.189, 18.528, 12.556], [-0.792, 12.352, 12.556], [-0.396, 6.176, 12.556], [0.122, 22.797, 11.316], [0.518, 16.621, 11.316], [0.915, 10.445, 11.316], [1.311, 4.269, 11.316], [1.462, 1.907, 11.316], [0.274, 20.435, 11.316], [0.67, 14.259, 11.316], [1.066, 8.083, 11.316], [-1.387, 21.616, 11.321], [-0.99, 15.44, 11.321], [-0.594, 9.264, 11.321], [-0.198, 3.088, 11.321], [1.585, 0.0, 11.321], [0.396, 18.528, 11.321], [0.792, 12.352, 11.321], [1.189, 6.176, 11.321], [0.0, 0.0, 10.104], [-1.189, 18.528, 10.104], [-0.792, 12.352, 10.104], [-0.396, 6.176, 10.104], [-0.198, 3.088, 9.388], [-1.387, 21.616, 9.388], [-0.99, 15.44, 9.388], [-0.594, 9.264, 9.388], [0.0, 0.0, 8.153], [-1.189, 18.528, 8.153], [-0.792, 12.352, 8.153], [-0.396, 6.176, 8.153], [1.387, 3.088, 8.153], [0.198, 21.616, 8.153], [0.594, 15.44, 8.153], [0.99, 9.264, 8.153], [1.509, 1.181, 8.062], [0.32, 19.709, 8.062], [0.717, 13.533, 8.062], [1.113, 7.357, 8.062], [1.264, 4.995, 8.062], [0.076, 23.523, 8.062], [0.472, 17.347, 8.062], [0.868, 11.171, 8.062], [-0.198, 3.088, 7.0], [-1.387, 21.616, 7.0], [-0.99, 15.44, 7.0], [-0.594, 9.264, 7.0]]}, "structure_after_dft": {"cell_A": [[3.17, 0.0, 0.0], [-1.585, 24.704, 0.0], [0.0, 0.0, 31.382]], "symbols": ["W", "S", "S", "W", "S", "S", "W", "S", "S", "W", "S", "S", "W", "S", "S", "W", "S", "S", "W", "S", "S", "W", "S", "S", "W", "S", "S", "O", "O", "O", "O", "O", "O", "O", "O", "O", "O", "O", "O", "Ir", "Ir", "Ir", "Ir", "Ir", "Ir", "Ir", "Ir", "O", "O", "O", "O", "O", "O", "O", "O", "O", "O", "O", "O", "O", "O", "O", "O", "Ir", "Ir", "Ir", "Ir", "Ir", "Ir", "Ir", "Ir", "O", "O", "O", "O", "O", "O", "O", "O", "O", "O", "O", "O", "O", "O", "O", "O", "Ir", "Ir", "Ir", "Ir", "Ir", "Ir", "Ir", "Ir", "O", "O", "O", "O", "O", "O", "O", "O", "Ir", "Ir", "Ir", "Ir", "Ir", "Ir", "Ir", "Ir", "O", "O", "O", "O", "O", "O", "O", "O", "O", "O", "O", "O"], "positions_A": [[2.12, 24.746, 22.757], [2.156, 26.575, 24.33], [2.153, 26.582, 21.199], [3.749, 27.489, 22.765], [3.787, 29.364, 24.272], [3.788, 29.26, 21.149], [2.211, 30.232, 22.676], [2.244, 32.118, 24.18], [2.257, 32.013, 21.07], [3.836, 32.975, 22.579], [3.834, 34.876, 24.028], [3.844, 34.716, 20.888], [2.248, 35.723, 22.428], [2.23, 37.566, 23.996], [2.237, 37.565, 20.916], [3.808, 38.479, 22.43], [3.763, 40.313, 23.953], [3.765, 40.304, 20.787], [2.168, 41.23, 22.4], [2.134, 42.974, 24.087], [2.123, 43.147, 21.006], [3.709, 43.973, 22.578], [3.699, 45.751, 24.194], [3.691, 45.86, 21.045], [2.111, 46.715, 22.663], [2.118, 48.494, 24.298], [2.106, 48.578, 21.186], [-1.169, 18.526, 18.868], [-0.809, 12.311, 18.867], [-0.418, 6.18, 18.895], [0.021, 0.033, 18.892], [0.57, 16.619, 17.772], [0.94, 10.446, 17.734], [1.366, 4.269, 17.775], [0.198, 22.793, 17.806], [0.248, 20.436, 17.758], [0.617, 14.261, 17.797], [0.989, 8.099, 17.796], [1.418, 1.92, 17.762], [-0.992, 15.444, 17.767], [-0.626, 9.278, 17.734], [-0.192, 3.094, 17.716], [-1.357, 21.612, 17.737], [0.406, 18.526, 17.71], [0.784, 12.349, 17.709], [1.179, 6.183, 17.732], [1.595, 0.006, 17.731], [-1.189, 18.528, 16.509], [-0.792, 12.352, 16.509], [-0.396, 6.176, 16.509], [0.0, 0.0, 16.509], [-1.387, 21.616, 15.797], [-0.99, 15.44, 15.797], [-0.594, 9.264, 15.797], [-0.198, 3.088, 15.797], [0.32, 19.709, 14.574], [0.717, 13.533, 14.574], [1.113, 7.357, 14.574], [1.509, 1.181, 14.574], [0.076, 23.523, 14.574], [0.472, 17.347, 14.574], [0.868, 11.171, 14.574], [1.264, 4.995, 14.574], [-1.189, 18.528, 14.573], [-0.792, 12.352, 14.573], [-0.396, 6.176, 14.573], [0.0, 0.0, 14.573], [0.198, 21.616, 14.573], [0.594, 15.44, 14.573], [0.99, 9.264, 14.573], [1.387, 3.088, 14.573], [-1.387, 21.616, 13.35], [-0.99, 15.44, 13.35], [-0.594, 9.264, 13.35], [-0.198, 3.088, 13.35], [0.0, 0.0, 12.608], [-1.189, 18.528, 12.608], [-0.792, 12.352, 12.608], [-0.396, 6.176, 12.608], [0.122, 22.797, 11.38], [0.518, 16.621, 11.38], [0.915, 10.445, 11.38], [1.311, 4.269, 11.38], [1.462, 1.907, 11.38], [0.274, 20.435, 11.38], [0.67, 14.259, 11.38], [1.066, 8.083, 11.38], [-1.387, 21.616, 11.384], [-0.99, 15.44, 11.384], [-0.594, 9.264, 11.384], [-0.198, 3.088, 11.384], [1.585, 0.0, 11.384], [0.396, 18.528, 11.384], [0.792, 12.352, 11.384], [1.189, 6.176, 11.384], [0.0, 0.0, 10.161], [-1.189, 18.528, 10.161], [-0.792, 12.352, 10.161], [-0.396, 6.176, 10.161], [-0.198, 3.088, 9.443], [-1.387, 21.616, 9.443], [-0.99, 15.44, 9.443], [-0.594, 9.264, 9.443], [0.0, 0.0, 8.228], [-1.189, 18.528, 8.228], [-0.792, 12.352, 8.228], [-0.396, 6.176, 8.228], [1.387, 3.088, 8.228], [0.198, 21.616, 8.228], [0.594, 15.44, 8.228], [0.99, 9.264, 8.228], [1.509, 1.181, 8.163], [0.32, 19.709, 8.163], [0.717, 13.533, 8.163], [1.113, 7.357, 8.163], [1.264, 4.995, 8.163], [0.076, 23.523, 8.163], [0.472, 17.347, 8.163], [0.868, 11.171, 8.163], [-0.198, 3.088, 7.056], [-1.387, 21.616, 7.056], [-0.99, 15.44, 7.056], [-0.594, 9.264, 7.056]]}}], "run_times": ["starting structure from the learned potential PET-MAD, 2 runs (99 to 123 atoms): 88 to 137 s each on 16 vCPUs (AMD EPYC).", "r²SCAN+rVV10 relaxation in our DFT code, 2 runs (99 to 123 atoms): 820 to 1,812 s each on 60 vCPUs (AMD EPYC, Intel Xeon).", "r²SCAN+rVV10 single point in our DFT code, 2 runs (99 to 123 atoms): 113 to 241 s each on 60 vCPUs (AMD EPYC).", "r²SCAN+rVV10 single points on the whole and its two parts in our DFT code, 2 runs (99 to 123 atoms): 169 to 271 s each on 60 vCPUs (AMD EPYC)."]}